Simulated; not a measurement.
{"property": "binding of a point defect to a dislocation", "host": "AlSb", "host_structure": "zinc-blende", "dislocation": "30° Shockley partial", "burgers_vector": "1/6⟨112⟩, 2.52 Å long", "line": "⟨110⟩", "glide_plane": "{111}", "core": "Al core", "form": "glide set, with its core atoms paired along the line", "defect": "Cr in place of Al", "series": ["Substitutes for Al, and its vacancy, at the 30° Shockley partial (Al core) in AlSb, by defect", "Cr in place of Al at the dislocations of AlSb, by dislocation"], "definition": "The defect's energy in the perfect crystal less that at its best place found at the core, each over the same cell without it, so that a positive value means attraction. The defect is defined by the atoms added and removed, and may take any shape. The main value has the Fermi level at the middle of each method's own gap, and on each side the charge that HSE06 makes stable there, among those found. The cores' own bands keep their filling.", "cell": "A periodic cell of 576 atoms, 17.5 Å long along the line, has two straight dislocations of opposite sign, joined by a ribbon of intrinsic stacking fault. Each lies 21 Å from the nearest other, and the cell was strained to cancel its mean stress, except along the line. The two cores are chemically unlike, and can carry opposite charges, which shifts each one's electrostatic potential. One dislocation takes the defect.", "method": "Plane-wave PAW DFT in our DFT code, at 0 K, with no vibrations or spin–orbit coupling. Every run has a cutoff of 330 eV (the middle of its fade, and below the program's default for many elements), with our DFT code's larger frozen core for Sb, and Gaussian smearing of 0.01 eV. r²SCAN relaxed the structures, at its own lattice. The values in HSE06 and a dielectric-dependent r²SCAN hybrid (9.7% exact exchange, which is 1/ε∞ in r²SCAN) are single points on those. Each supercell's energy follows our DFT code's search for lower electronic states, magnetic ones included. The reference is a perfect supercell of 576 atoms with the same length along the line. Forces are under 0.02 eV/Å, at the k-point (¼, ¼, ¼). Charged cells have Kumagai and Oba's correction, with r²SCAN's static permittivity (a mean of 11.6), and the two cells are aligned by the potential at the atoms farthest from the cores. A charge counts only where our own test finds its carriers bound to the defect, and not spread through the cell or along a core. A carrier that only a hybrid's own relaxation would trap is missed.", "search": "At the core the learned potential PET-OMat made 62 relaxations, from unlike sites and from random leaps. At each charge of the main search another learned potential relaxed 42 starts. DFT relaxed 18 structures: the lowest of those and some sites picked for their strain or bonding, and at other charges its own lowest and some with a bond opened. The perfect crystal was searched likewise, with 8 in DFT.", "known_errors": "This kind of calculation missed its small check against measurements. In Si, r²SCAN binds neutral O 44% and neutral B 90% more strongly than measured, and neutral Au 53% more weakly, though measurements average over sites. A weaker check of sites, mostly against images of nitride alloys, passed with 9 of 10: in eight cases in GaN, AlN and diamond (four from one experiment) r²SCAN puts the solute on the observed side of the core, as its size alone would, and in GaN it picks the dislocation that gathers more Al, but not the one that gathers more Mg. Binding energies in other hosts, and the charge levels, are unchecked. In 15 repeats, a cell with 1.8 times the atoms changed r²SCAN's binding by 0.025 eV (3%) on average, and by up to 0.08 eV (20%) for a charged dopant in GaAs. In 5, a longer line changed it by 0.016 eV (1%) on average. In 29 random cases, two searches from different seeds, one twice as wide and neither with exchanges of atoms, gave main values within 0.05 eV in 25. For a vacancy and an interstitial in SiC they differed by 0.6 and 0.7 eV (19 and 66%). In 6 cases the energy at some charge differed by over 0.1 eV, so the other charges and the levels are less sure. On 67 bindings in 14 semiconductors, r²SCAN in VASP differed by 0.024 eV (2%) on average, and at most by 0.18 eV (43%), for Cu in InP. That leaves out five in which VASP ended in another spin state, and those in which it gave no value. In 58 tests of r²SCAN, PBEsol and RPBE on small cells, these settings gave forces within 0.5% of those at 600 eV with the default cores.", "doubts": ["A charged defect's binding here includes the electrostatic potential of a charged line, which depends on the distance to the other core, and in a real crystal on its screening."], "charge": {"at_the_core": -1, "in_the_perfect_crystal": -1}, "binding_energy_eV": {"r²SCAN": 0.39, "HSE06": 0.42, "dielectric-dependent r²SCAN hybrid": 0.41}, "agreement": "All find attraction. They span 0.03 eV, or 7% of their mean size.", "second_code": {"about": "r²SCAN single points on the same structures and k-points, in VASP at 520 eV with its own PAW files and from the same starting moments, whose total was held during a warm-up in PBEsol, with the charge −1 on both sides.", "binding_eV": {"VASP": 0.4, "our DFT code": 0.39}}, "by_charge": {"+2": {"r²SCAN at the core": "4 Sb + 2 Al at 2.70–3.22 Å, 3.0 μB, but not stable while the clean core is neutral, so the core itself may hold these carriers", "r²SCAN in the perfect crystal": "not calculated"}, "+1": {"r²SCAN at the core": "4 Sb + 2 Al at 2.69–3.27 Å, 4.0 μB", "r²SCAN in the perfect crystal": "4 Sb at 2.67 Å, 2.0 μB", "binding_eV": {"r²SCAN": 0.82, "HSE06": 1.15}}, "0": {"r²SCAN at the core": "4 Sb at 2.70–2.73 Å, 3.0 μB", "r²SCAN in the perfect crystal": "4 Sb at 2.67–2.69 Å, 3.0 μB", "binding_eV": {"r²SCAN": 0.46, "HSE06": 0.53}}, "−1": {"r²SCAN at the core": "4 Sb at 2.71–2.76 Å, 4.0 μB", "r²SCAN in the perfect crystal": "4 Sb at 2.69–2.70 Å, 4.0 μB", "binding_eV": {"r²SCAN": 0.39, "HSE06": 0.42}}, "−2": {"r²SCAN at the core": "changes the other dislocation's bonds, probably by passing carriers to it", "r²SCAN in the perfect crystal": "4 Sb at 2.69 Å, 5.0 μB"}}, "charge_levels": {"about": "Transitions between the charges that count, in eV above the perfect crystal's valence edge, so with no shallow, hydrogen-like ones. HSE06 has only the charges that r²SCAN makes stable, or nearly so, in or near its gap, at the core or in the crystal. The core's are given only within the window in which the clean core stays neutral, as judged by the clean array's bands and by opening a bond to trap two carriers.", "r²SCAN": {"crystal's_gap": 1.52, "in_the_perfect_crystal": {"+1/0": 0.11, "0/−1": 0.54, "−1/−2": 1.17}, "window": [0.14, 1.0], "at_the_core": {"+1/0": 0.47, "0/−1": 0.61}, "binding_eV_with_the_Fermi_level_at_the_window's_ends": [0.79, 0.39]}, "HSE06": {"crystal's_gap": 1.79, "in_the_perfect_crystal": {"+1/0": 0.06, "0/−1": 0.48, "−1/−2": 1.36}, "window": [0.28, 1.35], "at_the_core": {"+1/−1": 0.64}, "binding_eV_with_the_Fermi_level_at_the_window's_ends": [0.94, 0.42]}}, "by_place": {"about": "r²SCAN's binding at each unlike place that it relaxed, with the charge 0 there and in the perfect crystal.", "columns": ["x from the core's middle (Å)", "y", "the clean site's volume (% over the crystal's)", "nearest atoms", "binding (eV)"], "rows": [[1.9, -3.2, 4.5, "4 Sb at 2.70–2.73 Å", 0.46], [1.9, -3.2, 3.5, "4 Sb at 2.69–2.73 Å", 0.46], [0.3, 0.4, -2.9, "1 Al + 3 Sb at 2.65–2.70 Å", 0.3], [-0.1, 0.4, -3.7, "3 Sb + 1 Al at 2.65–2.70 Å", 0.28], [-0.9, 3.6, -4.9, "4 Sb at 2.64–2.71 Å", 0.25], [-10.7, -10.5, 0.1, "4 Sb at 2.67–2.69 Å", 0.02, "between the dislocations"]]}, "structures_in_r²SCAN": {"about": "Of the main states. Atoms are given in Å from the guest, with z along the line, and at the core y normal to {111}. The crystal's nearest neighbours are 2.68 Å apart. A Löwdin charge depends on its basis, and suits only a comparison of the two places.", "clean_core": {"period_ang": 8.74, "in_8.74_ang_of_line": {"rings_of_3_4_5_or_7_atoms": {"5": 3}, "atoms_without_their_four_usual_neighbours": {"Al bonded to 1 Al and 3 Sb": 2}}, "shortest_and_longest_bonds_ang": {"Al–Sb": [2.63, 2.77], "Al–Al": [2.62, 2.62]}, "least_and_greatest_bond_angle_deg": [86, 129]}, "at_the_core": {"ang_from_the_core's_middle": 3.8, "side": "away from the extra half-plane (stretched)", "clean_site's_Voronoi_volume_percent_over_the_crystal's": 4.5, "clean_site's_neighbours": {"Sb": 4}, "electron's_potential_energy_at_the_clean_site_over_the_far_atoms'_eV": -0.05, "nearest_atoms": "4 Sb at 2.71–2.76 Å", "ang_off_its_site": 0.03, "host_atoms_that_moved_over_0.3_bonds": 0, "Lowdin_charge_e": 0.76, "moment_added_to_the_cell_muB": 4.0, "guest's_Hirshfeld_moment_muB": 3.89, "charge_correction_eV": 0.06, "atoms": ["Cr 0.00 0.00 0.00", "Sb 1.44 -0.87 2.12", "Sb 0.19 2.64 0.63", "Sb 1.29 -1.06 -2.15", "Sb -2.57 -0.80 -0.63", "Al 1.51 3.47 -1.57", "Al -3.87 -0.01 1.54", "Al 1.30 -3.54 2.04", "Al 0.13 -0.02 4.30", "Al 0.08 -0.09 -4.34", "Al -2.56 -3.48 -0.44", "Al 3.82 -0.12 -2.07", "Al 1.30 -3.68 -2.34", "Al 3.96 -0.07 2.31", "Sb -2.47 -0.81 3.81", "Al -1.93 3.83 1.74", "Sb 0.43 2.55 -3.87", "Al 1.67 3.51 2.66"]}, "in_the_perfect_crystal": {"nearest_atoms": "4 Sb at 2.69–2.70 Å", "ang_off_its_site": 0.0, "host_atoms_that_moved_over_0.3_bonds": 0, "Lowdin_charge_e": 0.78, "moment_added_to_the_cell_muB": 4.0, "guest's_Hirshfeld_moment_muB": 3.82, "charge_correction_eV": 0.06, "atoms": ["Cr 0.00 0.00 0.00", "Sb -2.55 -0.86 -0.09", "Sb 1.25 -0.98 -2.17", "Sb -0.04 2.69 0.08", "Sb 1.35 -0.86 2.17", "Al -3.76 0.00 2.12", "Al 3.74 -0.04 -2.17", "Al 2.47 3.55 0.03", "Al -2.52 -3.52 -0.03", "Al -1.26 3.56 -2.13", "Al 0.05 0.00 4.33", "Al 0.02 -0.04 -4.33", "Al 1.29 -3.52 2.17", "Al -1.27 3.63 2.21", "Al -3.84 -0.01 -2.22", "Al 3.83 -0.01 2.23", "Al 1.29 -3.61 -2.23"]}}, "run_times": ["r²SCAN relaxation of the host alone in the dipole's cell, with a search for lower electronic states, in our DFT code (576 atoms): 37 s on one H100.", "a search of a defect's sites and shapes, with the learned potential PET-OMat, 2 runs (576 atoms): 130 to 144 s each on 16 vCPUs (AMD EPYC, Intel Xeon).", "r²SCAN relaxation of the defect in the dipole's cell, with a search for lower electronic states, in our DFT code, 18 runs (576 atoms): 63 to 136 s each on one H100.", "relaxations with a learned potential, and not DFT, 9 runs (576 atoms): 4 to 9 s each on one shared H100.", "r²SCAN relaxation of the host after the guest has left, in the dipole's cell, with a search for lower electronic states, in our DFT code, 2 runs (576 atoms): 34 to 36 s each on one H100.", "HSE06 single point of the defect in the dipole's cell, with a search for lower electronic states, in our DFT code, 4 runs (576 atoms): 95 to 289 s each on one H100.", "HSE06 single point of the host alone in the dipole's cell, with a search for lower electronic states, in our DFT code (576 atoms): 66 s on one H100.", "r²SCAN relaxation of carriers that the clean core traps, in the dipole's cell, with a search for lower electronic states, in our DFT code, 2 runs (576 atoms): 34 to 206 s each on one H100.", "HSE06 single point of carriers that the clean core traps, in the dipole's cell, with a search for lower electronic states, in our DFT code (576 atoms): 61 s on one H100.", "dielectric-dependent r²SCAN hybrid single point of the defect in the dipole's cell, with a search for lower electronic states, in our DFT code (576 atoms): 341 s on one H100.", "dielectric-dependent r²SCAN hybrid single point of the host alone in the dipole's cell, with a search for lower electronic states, in our DFT code (576 atoms): 89 s on one H100.", "r²SCAN relaxation of the host alone in the perfect supercell, with a search for lower electronic states, in our DFT code (576 atoms): 31 s on one H100.", "r²SCAN relaxation of the defect in the perfect supercell, with a search for lower electronic states, in our DFT code, 8 runs (576 atoms): 58 to 137 s each on one H100.", "HSE06 single point of the defect in the perfect supercell, with a search for lower electronic states, in our DFT code, 4 runs (576 atoms): 85 to 276 s each on one H100.", "HSE06 single point of the host alone in the perfect supercell, with a search for lower electronic states, in our DFT code (576 atoms): 67 s on one H100.", "dielectric-dependent r²SCAN hybrid single point of the defect in the perfect supercell, with a search for lower electronic states, in our DFT code (576 atoms): 287 s on one H100.", "dielectric-dependent r²SCAN hybrid single point of the host alone in the perfect supercell, with a search for lower electronic states, in our DFT code (576 atoms): 93 s on one H100."]}